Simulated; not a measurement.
{"formula": "YRuGa3", "space_group": "Pm-3m", "property": "vacancy", "of": {"defect": "Ga vacancy", "site": ["Ga", "1b", 0.5, 0.5, 0.5], "charge": 0}, "method": {"name": "r²SCAN supercell, relaxed in a fixed cell", "program": "dft", "known_error": "In 25 pure metals the vacancy's energy was 0.3 eV from the measured one on average and up to 1.1 eV off; no alloy or metallic compound was checked, and of magnetic compounds only two oxides, whose O vacancies were 0.3 and 0.9 eV too high."}, "notes": ["It is in a supercell of 60 atoms that repeats every 11.1 Å.", "In the compound the chemical potential of Ga is at most its element's, and wherever it is lower, the vacancy costs less by as much.", "An element's sites are numbered in the order in which the structure lists them."], "structure": {"cell": {"a": 6.387}, "sites": [["Y", "3c", 0, 0.5, 0.5], ["Ru", "3d", 0.5, 0, 0], ["Ga", "1b", 0.5, 0.5, 0.5], ["Ga", "8g", 0.2091, 0.2091, 0.2091]], "relaxed_in": "r²SCAN", "starting_structure": "a calculated one from the Materials Project"}, "values": {"formation_energy_with_its_atom_put_in_its_element_eV": 1.35, "the_same_with_no_atom_moved_eV": 1.48, "element_as": "α-Ga (space group Cmce)", "change_of_net_moment_muB": 0.0}, "ground_state": {"method": "r²SCAN", "program": "dft", "energy_above_hull_meV_per_atom": 12, "magnetic_order": "none"}, "notes_on_the_results": {"notes": ["Of the sites that DFT relaxed, the cheapest is Ga1. The energy with no atom moved is rough, since it adds the gain by relaxing as found on the relaxation's coarser k-points.", "Relaxing moves the nearest atoms: 6 Y by 0.07 Å outwards; 8 Ga by 0.03 Å outwards.", "The final run's finer k-points lowered the vacancy's energy by 0.10 eV, which is included. A learned potential (PET-OMat) gave DFT its first guesses, and found no other low minimum by pushing the atoms around this vacancy. Also relaxed: Ga2, 0.29 eV higher (its largest move is Ga's 0.35 Å and its shortest new contact is Ga–Ga at 3.17 Å). That comparison is only on the relaxation's coarser k-points."]}, "run_times": {"this_property": ["The learned potential PET-OMat, relaxations of a supercell with a vacancy (59 atoms, 2 defect positions): 32 s on 16 vCPUs (Intel Xeon).", "r²SCAN relaxation in a fixed cell, 4 runs (3×3×3 k-mesh): from 10 s (59 atoms, 3 steps) to 28 s (59 atoms, 6 steps) on 16 vCPUs (AMD EPYC), summing to 75 s.", "r²SCAN single point, 9 runs (59 atoms): from 7 s (3×3×3 k-mesh) to 1.8 min (3×3×3 k-mesh, spin-polarised) on 16 vCPUs, summing to 7.3 min.", "r²SCAN single point, 2 runs (15 atoms): 9 s (108 k-points) and 33 s (864 k-points) on 4 vCPUs (Intel Xeon 6975P-C).", "Together these used 2.5 vCPU-hours.", "Its runs, timed or not, include those on the perfect crystal, but not any shared ones behind its element's energy."]}}